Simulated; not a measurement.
{"formula": "Ni4FeS4", "space_group": "I-42m", "property": "surface energy and work function", "of": {"face": "(1 1 2)", "terminations": ["Fe, with 4 S at 0.74 Å beneath it as cut", "4 Ni, with 4 S at 0.74 Å beneath it as cut"]}, "method": {"name": "r²SCAN on a slab", "program": "dft", "known_error": "In our r²SCAN tests on four faces of Fe and Ni, work functions were 0.25 to 1.0 eV too low, and Fe's mean surface energy matched measurement; other magnets' are untested."}, "notes": ["The slab was started in the crystal's magnetic order, and no other was tried at the face.", "The surface stress is rough: in our test on one face of a metal, it went from 0.8 to 1.9 N/m with the mesh and the thickness.", "The moments are sizes, for each element's outermost atoms, however deep those lie. Each is within a sphere whose radius is about 0.4 of its atom's shortest bond, so a change in that bond at the face changes the value by that alone.", "The cut breaks 8.8 Ni–S (2.20 to 2.23 Å), 6.6 Ni–Fe (2.57 Å) and 2.2 Fe–S (2.23 Å) bonds per nm², for the two new faces together.", "The slab's two sides differ, so its energy and stress are their means, and any pair of numbers is in the order of the terminations.", "The slab is bare and stoichiometric. A learned potential (PET-OMat) chose its cut and starting positions, from which r²SCAN relaxed it, with its middle held. A reconstruction may have been missed, and no other thickness was tried.", "The remaining notes are on the crystal's structure and ground state.", "r²SCAN can give a metal moments that are too large, or that the real one lacks, and can choose the wrong order."], "caution": "Some of these results are doubtful; see the notes after them.", "values": {"mean_surface_energy_J_per_m2": 0.59, "work_function_eV": [4.38, 5.18], "mean_tensile_surface_stress_averaged_over_directions_N_per_m": -0.1, "outer_atoms_move_out_from_slab_middle_A": [{"Fe": -0.05}, {"Ni": {"least": -1.45, "greatest": -0.9}}], "moment_within_spheres_of_topmost_atoms_μB": [{"Fe": 2.92, "Ni": 0.55}, {"Fe": 2.36, "Ni": 0.46}], "their_moment_within_spheres_in_the_crystal_μB": [{"Fe": 2.54, "Ni": 0.53}, {"Fe": 2.54, "Ni": 0.53}]}, "structure": {"cell": {"a": 5.131, "c": 10.215}, "sites": [["Ni", "4c", 0, 0.5, 0], ["Ni", "4e", 0, 0, 0.2513], ["Fe", "2a", 0, 0, 0], ["S", "8i", 0.2495, 0.2495, 0.3738]], "relaxed_in": "r²SCAN", "starting_structure": "a calculated one from the Open Quantum Materials Database", "slab": {"atoms": 36, "thickness_A": 11.8, "surface_cell": {"a": 6.26, "b": 7.26, "gamma": 90.0}}}, "ground_state": {"method": "r²SCAN", "program": "dft", "energy_above_hull_meV_per_atom": 56, "magnetic_order": "ferrimagnetic"}, "notes_on_the_results": {"notes": ["Relaxing forms new Ni–Ni bonds of 2.42 Å.", "It moves Ni atoms by up to 1.5 Å, so the values are of a face that has rearranged, and may no longer end as it was cut."]}, "run_times": {"this_property": ["The learned potential PET-OMat, first guess at the structure, which DFT may not use (9 atoms): 14 s on 4 vCPUs (AMD EPYC).", "The learned potential PET-OMat, screening and relaxations of candidate slabs, 3 runs (at most 96 atoms): from 40 s (1 face) to 5.7 min (12 faces) on 16 vCPUs, summing to 8.0 min.", "r²SCAN relaxation in a fixed cell, 4 runs (spin-polarised, cell with vacuum): from 3.2 min (36 atoms, 32 k-points, 6 steps) to 14 min (54 atoms, 32 k-points, 7 steps) on 16 vCPUs (Intel Xeon), summing to 32 min.", "r²SCAN single point, 8 runs (spin-polarised): from 85 s (36 atoms, 72 k-points, cell with vacuum) to 5.6 min (54 atoms, 55 k-points, cell with vacuum) on 16 vCPUs, summing to 24 min.", "Together these used 17 vCPU-hours.", "These runs were for 4 cuts of its faces together."]}}